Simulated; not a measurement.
{"formula": "CeO2", "space_group": "Fm-3m", "property": "a dopant's or impurity's charge states, levels and formation energy", "of": {"defect": "interstitial Cr"}, "series": ["Guests between the atoms in CeO2 (Fm-3m)", "Cr between the atoms in different crystals"], "results": {"r²SCAN": {"method": {"name": "r²SCAN supercell at one k-point, searched from several starting structures in PBEsol, corrected for its size, and set against HSE06's band edges, with the energies of the states that are stable or nearly so from a larger supercell of 117 atoms", "program": "VASP 6.6.1 for the supercells and the alignment of the band edges, and our DFT code for the host's permittivities, gap in HSE06 and competing phases, with our own scripts for the search, the relaxations and the size correction", "known_error": "As it's run here, against 10 measured levels of interstitials (all in Si or Ge), this method was 0.08 eV off on average, or 7% of the gap (18% at worst), where guessing mid-gap is 27% off. Any that it didn't find in the gap (2) count as at its edge. That passed our mark. The tests of the method as it's run here weren't blind: the calculation, and our rules for which values count, were refined after results on those cases had been seen, though nothing was fitted to them. Formation energies were checked only for 8 interstitial 3d metals in Si, and were 0.43 eV (16%) from measured ones on average, and mostly too low.", "formation_energies": "They are VASP's, all lowered by 0.12 eV, which is our DFT code's difference from it on single points at a charge of +3, each with its own elements. That is because VASP's PAW files here are lighter. At a charge of +6 the shifted energy still lies about 0.21 eV above our DFT code's."}, "values": {"host_band_gap_in_HSE06_eV": 3.63, "stable_charges": [6, 5, 4, 3, 2, 1], "further_charges_may_be_stable": true, "transition_levels": [{"charges": "+6/+5", "above_valence_band_eV": 0.42, "below_conduction_band_eV": 3.21}, {"charges": "+5/+4", "above_valence_band_eV": 0.61, "below_conduction_band_eV": 3.02}, {"charges": "+4/+3", "above_valence_band_eV": 1.53, "below_conduction_band_eV": 2.1}, {"charges": "+3/+2", "above_valence_band_eV": 2.37, "below_conduction_band_eV": 1.26}, {"charges": "+2/+1", "above_valence_band_eV": null, "below_conduction_band_eV": null}], "formation_energy_with_fermi_level_at_valence_band_top_eV": {"+6": -8.86, "+5": -8.44, "+4": -7.83, "+3": -6.3, "+2": -3.93, "+1": null}, "formation_energy_with_fermi_level_in_mid_gap_eV": -0.86, "growth_for_these_energies": {"chemical_potentials_from_elements_at_0_K_eV": {"Cr": 0.0}}, "unpaired_electrons": {"+6": 0, "+5": 1, "+4": 2, "+3": 3, "+2": 0}, "capture_of_a_carrier": {"charge_before": 4, "captures": "electron", "zero_phonon_line_eV": 2.09, "relaxation_energy_eV": 0.65, "mean_phonon_energy_meV": null, "huang_rhys_factor": null, "classical_barrier_to_nonradiative_capture_eV": 0.81, "emission_peak_if_radiative_eV": 1.45, "emission_width_at_300_K_eV": null}}, "bader_charges": {"method": "Bader's partition of r²SCAN's density in our DFT code, on VASP's structures and spins, in units of e. They are usually much smaller than formal charges.", "by_the_cell's_charge": {"+6": {"guest": 2.16, "nearest_neighbours": [{"element": "O", "count": 4, "mean_charge": -0.93, "in_the_perfect_crystal": -1.2}]}, "+5": {"guest": 2.07, "nearest_neighbours": [{"element": "O", "count": 4, "mean_charge": -1.04, "in_the_perfect_crystal": -1.2}]}, "+4": {"guest": 1.93, "nearest_neighbours": [{"element": "O", "count": 6, "mean_charge": -1.14, "in_the_perfect_crystal": -1.2}]}, "+3": {"guest": 1.76, "nearest_neighbours": [{"element": "O", "count": 6, "mean_charge": -1.19, "in_the_perfect_crystal": -1.2}]}, "+2": {"guest": 1.46, "nearest_neighbours": [{"element": "O", "count": 8, "mean_charge": -1.19, "in_the_perfect_crystal": -1.2}]}}}, "second_code": {"method": "Our DFT code repeated the stable states in r²SCAN as single points on VASP's structures and spins, with its own PAW files and its own energies of the elements. It then searched each for a lower electronic state, with the spin free and the atoms held. The structures, the band edges, any change in a larger supercell and any hydrogen-like estimate are taken from the first calculation, so those aren't checked.", "levels_above_valence_band": {"(+6/+5)": {"VASP_eV": 0.42, "dft_eV": 0.49, "difference_as_percent_of_the_gap": 1.9}, "(+5/+4)": {"VASP_eV": 0.61, "dft_eV": 0.69, "difference_as_percent_of_the_gap": 2.3}, "(+4/+3)": {"VASP_eV": 1.53, "dft_eV": 1.59, "difference_as_percent_of_the_gap": 1.5}, "(+3/+2)": {"VASP_eV": 2.37, "dft_eV": 2.47, "difference_as_percent_of_the_gap": 2.8}}, "formation_energy_from_the_elements_in_mid_gap": {"VASP_eV": -0.74, "dft_eV": -0.86, "difference_as_percent": -15.5}, "search_by_charge": {"+6": "It found no state more than 0.05 eV lower.", "+5": "It found no state more than 0.05 eV lower.", "+4": "It found no state more than 0.05 eV lower.", "+3": "It found no state more than 0.05 eV lower.", "+2": "It found no state more than 0.05 eV lower."}}, "g0w0": {"method": "Our DFT code ran G₀W₀ from r²SCAN, without spin–orbit coupling, on the host's own cell, with a k-mesh of 4×4×4, and on the defect's closed shells, with the supercell's 60 sites and one k-point. A closed shell's quasiparticle gives the level with the atoms held, and our own code corrects that for the cell's size, taking its charge as a point. VASP's energy of the relaxation that follows is added where an electron leaves, and subtracted where one arrives. A level that takes several electrons at once is the mean of its steps. These levels weren't converged in the cell's size or checked against measurements, and a d or f level can depend strongly on the functional from which G₀W₀ starts.", "host's_gap_eV": 3.35, "levels": {"(+6/+5)": {"r²SCAN's_level_as_percent_of_HSE06's_gap": 12, "G₀W₀'s_level_above_its_valence_band_eV": 0.16, "as_percent_of_its_gap": 5, "steps": [{"from_charge": 6, "to_charge": 5, "G₀W₀'s_level_with_the_atoms_held_eV": 0.77, "r²SCAN's_relaxation_energy_eV": 0.71, "change_in_a_larger_supercell_eV": 0.1}]}}}}, "HSE06": {"method": {"name": "HSE06 supercell at one k-point, with the atoms relaxed from where r²SCAN left them after a search in PBEsol, and corrected for its size, with r²SCAN's changes of energy in a larger supercell of 117 atoms", "program": "Our DFT code, after the semilocal runs in VASP 6.6.1, with our own scripts for the search, the relaxations and the size correction", "known_error": "As it's run here, against 9 measured levels of interstitials (all in Si or Ge), this method was 0.13 eV off on average, or 12% of the gap (28% at worst), where guessing mid-gap is 26% off. Any that it didn't find in the gap (2) count as at its edge. That missed our pass mark, since it lacked over a fifth of the levels. It gave no value for 1 more. The tests of the method as it's run here weren't blind: the calculation, and our rules for which values count, were refined after results on those cases had been seen, though nothing was fitted to them."}, "values": {"host_band_gap_eV": 3.63, "stable_charges": null, "transition_levels": [{"charges": "+6/+5", "above_valence_band_eV": 0.23, "below_conduction_band_eV": 3.4}, {"charges": "+5/+4", "above_valence_band_eV": 0.46, "below_conduction_band_eV": 3.17}, {"charges": "+4/+3", "above_valence_band_eV": 1.48, "below_conduction_band_eV": 2.15}, {"charges": "+3/+2", "above_valence_band_eV": 3.01, "below_conduction_band_eV": 0.62}, {"charges": "+2/+1", "above_valence_band_eV": null, "below_conduction_band_eV": null}, {"charges": "+1/0", "above_valence_band_eV": null, "below_conduction_band_eV": null}], "capture_of_a_carrier": {"charge_before": 4, "captures": "electron", "zero_phonon_line_eV": 2.15, "relaxation_energy_eV": 1.0, "mean_phonon_energy_meV": 61, "huang_rhys_factor": 16.5, "classical_barrier_to_nonradiative_capture_eV": 0.33, "emission_peak_if_radiative_eV": 1.14, "emission_width_at_300_K_eV": 0.64}}}, "DD-RSH-CAM": {"method": {"name": "DD-RSH-CAM supercell at one k-point, with the atoms relaxed from where r²SCAN left them after a search in PBEsol, and corrected for its size, with r²SCAN's changes of energy in a larger supercell of 117 atoms", "program": "Our DFT code, after the semilocal runs in VASP 6.6.1, with our own scripts for the search, the relaxations and the size correction", "known_error": "As it's run here, against 9 measured levels of interstitials (all in Si or Ge), this method was 0.23 eV off on average, or 20% of the gap (54% at worst), and mostly too high, where guessing mid-gap is 26% off. Any that it didn't find in the gap (2) count as at its edge. That missed our pass mark, since it lacked over a fifth of the levels. It gave no value for 1 more. The tests of the method as it's run here weren't blind: the calculation, and our rules for which values count, were refined after results on those cases had been seen, though nothing was fitted to them."}, "values": {"host_band_gap_eV": 5.13, "stable_charges": null, "transition_levels": [{"charges": "+5/+4", "above_valence_band_eV": 0.22, "below_conduction_band_eV": 4.91}, {"charges": "+4/+3", "above_valence_band_eV": 1.3, "below_conduction_band_eV": 3.83}, {"charges": "+3/+2", "above_valence_band_eV": 4.17, "below_conduction_band_eV": 0.96}, {"charges": "+2/+1", "above_valence_band_eV": null, "below_conduction_band_eV": null}, {"charges": "+1/0", "above_valence_band_eV": null, "below_conduction_band_eV": null}], "capture_of_a_carrier": {"charge_before": 4, "captures": "electron", "zero_phonon_line_eV": 3.83, "relaxation_energy_eV": 1.3, "mean_phonon_energy_meV": 70, "huang_rhys_factor": 18.5, "classical_barrier_to_nonradiative_capture_eV": 1.23, "emission_peak_if_radiative_eV": 2.53, "emission_width_at_300_K_eV": 0.76}}}}, "agreement": "This defect has no settled list of stable charges in HSE06 or DD-RSH-CAM, so the functionals aren't compared on those, or on whether it has donor or acceptor levels. Of the levels that can be compared, (+3/+2) differs most: r²SCAN, HSE06 and DD-RSH-CAM put it 65%, 83% and 81% of the way up their gaps, and differ by 18% of the gap. Levels that aren't settled in r²SCAN, HSE06 and DD-RSH-CAM are left out of this comparison, and may differ more. These results aren't independent: the hybrids start from r²SCAN's structures and spins, or from each other's, and try no other charge, and r²SCAN takes HSE06's band edges.", "formation_energy_from_the_elements_in_mid_gap": {"about": "The guest comes from its element at 0 K, and any atom that it replaces returns to its own, so no compound limits their chemical potentials. The Fermi level is in the middle of HSE06's gap, and each method has its own lowest charge there. The elements have r²SCAN's structures and magnetic orders in each method, but for weak moments and moves worth under 0.05 eV, and any change that r²SCAN found in a larger supercell is added in each. Unless it's noted otherwise, the r²SCAN and rev-vdW-DF2 values are VASP's, shifted by our DFT code's difference from it on single points in r²SCAN. The HSE06 value comes from the same code and supercells as its levels, with no dispersion forces. The rev-vdW-DF2 value comes from single points in VASP on r²SCAN's structures and spins, at each charge within 0.5 eV of the lowest in r²SCAN. HSE06's and rev-vdW-DF2's formation energies haven't been checked against measurements.", "r²SCAN": {"program": "VASP, shifted towards our DFT code", "charge": 3, "energy_eV": -0.86}, "HSE06": {"no_value": "It isn't settled in this method."}, "rev-vdW-DF2": {"program": "VASP, shifted towards our DFT code", "charge": 3, "energy_eV": 0.01}, "agreement": {"on_the_sign": "too near zero to tell", "spread_eV": 0.87, "spread_as_percent_of_the_mean_size": 200}}, "explaining_quantities": {"about": "These are for the first supercell, and the charges that came out stable, except those whose energy is only an estimate. Each functional relaxes from the last one's structure, and stops once it's predicted to gain under 8 meV more (16 in r²SCAN, after its first step), so distances may be a few hundredths of an Å off its own minimum, or still the last one's. One k-point can split bonds that should be equal, by as much as 6% for a soft centre in a narrow gap, and so a splitting of that size doesn't show a real distortion. A guest's move off its site may be false too. Orbitals are Kohn–Sham ones at the supercell's one k-point, which misses the band edges, and count from that functional's own valence-band top with no correction for the cell's charge, so they aren't transition levels. The nearest atoms needn't all be bonded.", "host_band_edges_on_r²SCAN's_structure_with_the_mean_potentials_aligned": {"r²SCAN": {"valence_band_top_eV": 0.0, "conduction_band_bottom_eV": 2.16}, "HSE06": {"valence_band_top_eV": -0.56, "conduction_band_bottom_eV": 3.07}}, "host_static_permittivity_in_r²SCAN_principal_values": [28.2, 28.2, 28.2], "r²SCAN": {"moments_and_shares": "within VASP's atomic spheres", "by_charge": {"+6": {"nearest_atoms_Å": {"O": [1.68, 1.68, 1.7, 1.7]}, "largest_move_of_a_host_atom_Å": 0.76, "the_cell's_moment_μB": 0, "highest_filled_orbital": {"eV": -0.11, "percent_on_the_guest": 0}, "lowest_empty_orbital": {"eV": 0.83, "percent_on_the_guest": 58}}, "+5": {"nearest_atoms_Å": {"O": [1.73, 1.73, 1.81, 1.81, 2.12, 2.12]}, "largest_move_of_a_host_atom_Å": 0.81, "the_cell's_moment_μB": 1, "moment_on_the_guest_μB": 0.94, "highest_filled_orbital": {"eV": 0.18, "percent_on_the_guest": 52}, "lowest_empty_orbital": {"eV": 0.92, "percent_on_the_guest": 55}}, "+4": {"nearest_atoms_Å": {"O": [1.84, 1.83, 1.89, 1.89, 2.11, 2.12]}, "largest_move_of_a_host_atom_Å": 0.68, "the_cell's_moment_μB": 2, "moment_on_the_guest_μB": 1.67, "highest_filled_orbital": {"eV": 0.31, "percent_on_the_guest": 46}, "lowest_empty_orbital": {"eV": 1.78, "percent_on_the_guest": 42}}, "+3": {"nearest_atoms_Å": {"O": [1.98, 1.98, 2.01, 2.01, 2.02, 2.02]}, "largest_move_of_a_host_atom_Å": 0.61, "the_cell's_moment_μB": 3, "moment_on_the_guest_μB": 2.39, "highest_filled_orbital": {"eV": 0.96, "percent_on_the_guest": 58}, "lowest_empty_orbital": {"eV": 2.16, "percent_on_the_guest": 1}}, "+2": {"nearest_atoms_Å": {"O": [2.17, 2.17, 2.18, 2.18, 2.18, 2.18, 2.19, 2.19]}, "largest_move_of_a_host_atom_Å": 0.18, "the_cell's_moment_μB": 0, "highest_filled_orbital": {"eV": 1.05, "percent_on_the_guest": 70}, "lowest_empty_orbital": {"eV": 2.18, "percent_on_the_guest": 0}}}}, "HSE06": {"moments_and_shares": "Hirshfeld's and Voronoi's, in our DFT code", "by_charge": {"+6": {"is_settled": false, "nearest_atoms_Å": {"O": [1.65, 1.64, 1.65, 1.65]}, "largest_move_of_a_host_atom_Å": 0.73, "the_cell's_moment_μB": 0, "highest_filled_orbital": {"eV": -0.16, "percent_on_the_guest": 0}, "lowest_empty_orbital": {"eV": 2.13, "percent_on_the_guest": 55}}, "+5": {"is_settled": false, "nearest_atoms_Å": {"O": [1.7, 1.7, 1.77, 1.77]}, "largest_move_of_a_host_atom_Å": 0.83, "the_cell's_moment_μB": 1, "moment_on_the_guest_μB": 0.95, "highest_filled_orbital": {"eV": -0.08, "percent_on_the_guest": 0}, "lowest_empty_orbital": {"eV": 2.32, "percent_on_the_guest": 52}}, "+4": {"is_settled": false, "nearest_atoms_Å": {"O": [1.81, 1.81, 1.87, 1.87, 2.11, 2.12]}, "largest_move_of_a_host_atom_Å": 0.72, "the_cell's_moment_μB": 2, "moment_on_the_guest_μB": 1.76, "highest_filled_orbital": {"eV": 0.12, "percent_on_the_guest": 27}, "lowest_empty_orbital": {"eV": 3.2, "percent_on_the_guest": 43}}, "+3": {"is_settled": false, "nearest_atoms_Å": {"O": [1.98, 1.98, 2.0, 2.0, 2.01, 2.01]}, "largest_move_of_a_host_atom_Å": 0.65, "the_cell's_moment_μB": 3, "moment_on_the_guest_μB": 2.58, "highest_filled_orbital": {"eV": 0.55, "percent_on_the_guest": 42}, "lowest_empty_orbital": {"eV": 3.67, "percent_on_the_guest": 2}}, "+2": {"is_settled": false, "nearest_atoms_Å": {"O": [2.19, 2.19, 2.19, 2.19, 2.2, 2.2, 2.2, 2.2]}, "largest_move_of_a_host_atom_Å": 0.17, "the_cell's_moment_μB": 0, "highest_filled_orbital": {"eV": 0.9, "percent_on_the_guest": 70}, "lowest_empty_orbital": {"eV": 3.69, "percent_on_the_guest": 0}}}}, "DD-RSH-CAM": {"moments_and_shares": "Hirshfeld's and Voronoi's, in our DFT code", "by_charge": {"+5": {"is_settled": false, "nearest_atoms_Å": {"O": [1.69, 1.69, 1.76, 1.76]}, "largest_move_of_a_host_atom_Å": 0.84, "the_cell's_moment_μB": 1, "moment_on_the_guest_μB": 1.08, "highest_filled_orbital": {"eV": -0.13, "percent_on_the_guest": 0}, "lowest_empty_orbital": {"eV": 2.84, "percent_on_the_guest": 56}}, "+4": {"is_settled": false, "nearest_atoms_Å": {"O": [1.8, 1.8, 1.85, 1.85, 2.13, 2.13]}, "largest_move_of_a_host_atom_Å": 0.75, "the_cell's_moment_μB": 2, "moment_on_the_guest_μB": 1.86, "highest_filled_orbital": {"eV": -0.08, "percent_on_the_guest": 0}, "lowest_empty_orbital": {"eV": 3.99, "percent_on_the_guest": 54}}, "+3": {"is_settled": false, "nearest_atoms_Å": {"O": [1.97, 1.97, 1.98, 1.99, 2.01, 2.01]}, "largest_move_of_a_host_atom_Å": 0.69, "the_cell's_moment_μB": 3, "moment_on_the_guest_μB": 2.67, "highest_filled_orbital": {"eV": 0.19, "percent_on_the_guest": 15}, "lowest_empty_orbital": {"eV": 5.1, "percent_on_the_guest": 8}}, "+2": {"is_settled": false, "nearest_atoms_Å": {"O": [2.2, 2.2, 2.2, 2.21, 2.21, 2.21, 2.22, 2.22]}, "largest_move_of_a_host_atom_Å": 0.15, "the_cell's_moment_μB": 0, "highest_filled_orbital": {"eV": 0.51, "percent_on_the_guest": 70}, "lowest_empty_orbital": {"eV": 5.16, "percent_on_the_guest": 0}}}}}, "structure": {"host": {"relaxed_in": "r²SCAN", "relaxed_by": "our DFT code", "cell": {"a": 5.438}, "sites": [["Ce", "4a", 0, 0, 0], ["O", "8c", 0.25, 0.25, 0.25]], "starting_structure": "a measured one from the Crystallography Open Database"}, "defect_in_r²SCAN": {"supercell_vectors_Å": [[-2.719, 5.438, 8.156], [8.156, 5.438, 2.719], [-8.156, 5.438, -2.719]], "the_16_nearest_atoms_from_the_guest_by_charge_Å": {"+6": [["O", -0.97, 0.87, -1.06], ["O", 0.97, 0.87, 1.06], ["O", 0.96, -1.07, -0.92], ["O", -0.96, -1.06, 0.92], ["O", 1.44, 1.34, -1.27], ["O", -1.44, 1.35, 1.27], ["O", -1.43, -1.6, -1.53], ["O", 1.43, -1.61, 1.53], ["Ce", 0.0, 2.95, 0.0], ["Ce", 2.99, -0.12, 0.03], ["Ce", -2.99, -0.12, -0.02], ["Ce", -0.02, -0.27, -3.0], ["Ce", 0.02, -0.27, 3.0], ["Ce", 0.0, -3.13, 0.0], ["O", -1.39, 3.81, -1.4], ["O", 1.39, 3.81, 1.4]], "+5": [["O", -1.09, 0.67, -1.16], ["O", 1.09, 0.67, 1.16], ["O", 0.95, -1.23, -0.92], ["O", -0.95, -1.23, 0.92], ["O", 1.31, 1.16, -1.19], ["O", -1.31, 1.17, 1.2], ["Ce", 0.0, 2.76, 0.0], ["O", -1.46, -1.88, -1.53], ["O", 1.46, -1.88, 1.53], ["Ce", 2.95, -0.42, 0.05], ["Ce", -2.96, -0.42, -0.04], ["Ce", -0.03, -0.51, -2.96], ["Ce", 0.03, -0.51, 2.96], ["Ce", 0.0, -3.23, 0.0], ["O", 1.38, 3.64, 1.4], ["O", -1.38, 3.64, -1.4]], "+4": [["O", -1.15, 0.8, -1.18], ["O", 1.16, 0.79, 1.19], ["O", 1.0, -1.28, -0.96], ["O", -0.98, -1.28, 0.99], ["O", 1.29, 1.13, -1.23], ["O", -1.28, 1.14, 1.24], ["O", -1.47, -1.75, -1.5], ["Ce", 0.01, 2.75, 0.01], ["O", 1.49, -1.77, 1.53], ["Ce", -2.91, -0.34, -0.04], ["Ce", -0.02, -0.4, -2.91], ["Ce", 2.93, -0.35, 0.06], ["Ce", 0.04, -0.4, 2.93], ["Ce", 0.01, -3.16, 0.01], ["O", -1.36, 3.73, -1.38], ["O", 1.38, 3.72, 1.4]], "+3": [["O", -1.3, 0.71, -1.31], ["O", 1.3, 0.71, 1.31], ["O", 1.22, 1.08, -1.19], ["O", -1.22, 1.07, 1.19], ["O", 1.04, -1.4, -1.03], ["O", -1.04, -1.4, 1.03], ["Ce", 0.0, 2.69, 0.0], ["O", -1.48, -1.9, -1.5], ["O", 1.48, -1.9, 1.5], ["Ce", 0.06, -0.49, 2.88], ["Ce", -0.06, -0.49, -2.88], ["Ce", 2.89, -0.47, 0.08], ["Ce", -2.89, -0.46, -0.08], ["Ce", 0.0, -3.21, 0.0], ["O", -1.36, 3.65, -1.39], ["O", 1.36, 3.65, 1.39]], "+2": [["O", -1.25, 1.25, -1.25], ["O", 1.26, -1.26, -1.24], ["O", 1.25, 1.25, 1.27], ["O", 1.26, 1.26, -1.25], ["O", -1.26, -1.26, 1.26], ["O", -1.26, -1.26, -1.26], ["O", 1.26, -1.26, 1.27], ["O", -1.27, 1.26, 1.27], ["Ce", 0.01, 0.0, -2.82], ["Ce", -2.83, 0.0, 0.0], ["Ce", 2.84, 0.0, 0.01], ["Ce", 0.0, 2.84, 0.01], ["Ce", -0.01, 0.0, 2.84], ["Ce", 0.0, -2.84, 0.01], ["O", 1.38, -1.38, -4.06], ["O", -1.35, 1.38, -4.07]]}}}, "notes": {"on all the methods": ["Charges from +6 to +2 were calculated, in a supercell of 60 atoms whose images lie 10.2 Å apart. There, at one mean-value k-point, away from Γ, VASP relaxed 90 defect structures with PBEsol, and then, with r²SCAN, the best at each charge that the defect held. A relaxation stops, often at its first step in the second functional, once it is predicted to gain under 4 meV more in the first or 8 meV in the second (16 after its first step), and that gain is counted. One that runs out of steps may have up to 50 meV left. The size correction (after Kumagai and Oba) uses a static permittivity of 28. Of the structures in PBEsol, 52 began from random places, at charges of +6, +5, +4, +3 and +2. Where PBEsol left other forms near the best there, the lowest few were relaxed in r²SCAN too. Last, eight in PBEsol began from the best structure of a nearby charge, which led to a lower state at a charge of +6. That stage, with its finds carried to nearby charges, lowered the first supercell's own state by 0.34 eV at +6. Since the first supercell's size can decide between close structures, one more of them, at a charge of +4, was relaxed in r²SCAN in a larger one too. No clearly lower state came of that.", "Only its likeliest places and some random ones were calculated, so a lower one may have been missed.", "A guest that takes a host atom's site, and leaves that atom between the others, can count as this defect too, but the search often misses such forms. The values aren't compared with those of the two as separate defects, which may cost less.", "Only the nearest neighbours are listed, so longer bonds may be left out.", "Every value leaves out spin–orbit coupling, which in r²SCAN narrows the host's gap by 0.07 eV (3%).", "The host was relaxed with its symmetry kept. On a coarser k-mesh that both codes took, VASP's gap with the supercell's PAW files differs from our DFT code's in HSE06 by −0.149 eV (−4.1%), and in DD-RSH-CAM by −0.248 eV (−4.8%). The conduction-band bottom is set by our DFT code's gap, so depths below it from VASP's cells would change by as much against VASP's own.", "DD-RSH-CAM's share of exact exchange comes from the electronic permittivity in r²SCAN, and wasn't made self-consistent. Fitted to the screening in the random-phase approximation on r²SCAN's bands, its inverse range is 1.46 Å⁻¹.", "The search can still miss a lower structure. In 91 settled defects of a random sample, twelve further random starting structures at each charge that they held lowered the least energy at some Fermi level by over 0.1 eV in 11, in r²SCAN's first supercell. The median of those falls was 0.4 eV (17% of the gap), and the largest 1.9 eV. Counting unstable charges too, 27 of 424 states fell by over 0.1 eV. This record's values include no such further random structures.", "At a charge of +6, the search's last stage replaced its earlier state, for a gain of under 0.5 eV. That earlier state could still be the lower in a larger supercell or a hybrid.", "To scale any error here, 0.1 eV is 2.8% of this crystal's gap in HSE06. The tests and other runs of ours that the methods' notes cite mostly used earlier builds of the programs."], "on r²SCAN": ["Aligned by the mean electrostatic potential, HSE06's valence-band top lies 0.56 eV below r²SCAN's, and its conduction-band bottom 0.91 eV above r²SCAN's, whose gap is 2.16 eV with the supercell's settings. Unless it is said below, a deep level stays put while those edges move, so its depth changes by that edge's shift.", "With r²SCAN, VASP also relaxed the states that are stable or nearly so in a larger supercell, of 117 atoms whose images lie 12.8 Å apart, and corrected them likewise. That changed their energies by +0.01 eV at +6, +0.11 eV at +5, +0.08 eV at +4, +0.06 eV at +3 and +0.04 eV at +2. The results include those changes, while the structures and the relaxation that follows a capture are the first cell's. Any other charge takes the change of the nearest one that was repeated. Counting from the valence-band top, the first cell alone gave (+6/+5) at 0.32 eV; (+5/+4) at 0.64 eV; (+4/+3) at 1.55 eV; (+3/+2) at 2.39 eV; (+2/+1) not settled; (+1/0) not settled. A still larger cell might move (+6/+5) by up to as much again, either way.", "The level (+2/+1) isn't settled: at a charge of +1, its electron might trap itself in so polar a crystal, and no distortion that would trap it was calculated. It isn't known whether the defect can turn negative.", "At a charge of +4, with two unpaired electrons and 85% of the atoms' spin on one Cr, it has 6 O at 1.83 to 2.12 Å. At a charge of +3, with three unpaired electrons and 83% of the atoms' spin on one Cr, it has 6 O at 1.98 to 2.02 Å. At a charge of +5, with one unpaired electron and 79% of the atoms' spin on one Cr, it has 4 O at 1.73 to 1.81 Å, and 2 O atoms have moved 0.8 Å towards it. At a charge of +2, it has 8 O at 2.17 to 2.19 Å. At a charge of +6, it has 4 O at 1.69 Å, and 4 O atoms have moved 0.6 to 0.8 Å towards it.", "At a charge of +4 the defect can capture an electron from the conduction-band bottom, which frees 2.09 eV. The atoms then move, by 2.4 amu^½ Å in mass-weighted distance, and give 0.65 eV to phonons, so the emission peaks at 1.45 eV. Of that relaxation, 0.15 eV is the correction for the cell's size, mostly for the ions' polarisation beyond it. The motion and its forces are only those within the cell. The two states' parabolas cross 0.81 eV up, which is the classical barrier to capture without light. Any error in HSE06's gap passes into these energies. With the atoms held, the captured electron's level lies near its band as the supercell's own run has that, which needn't be at the edge from which these energies count. So it may be mixed with that band's states, which would weaken the forces, and the phonons' energy, the Huang–Rhys factor and any emission's width aren't settled. This isn't the light of a transition within Cr's own d or f shells, which wasn't calculated. The electron is taken from its band's edge, though by this method it first traps itself in this crystal, by 0.25 eV, which would lower the zero-phonon line by as much. In our tests of an earlier version of this method in GaN, emission peaks were 0.15 to 0.9 eV too low, or 4 to 26% of its gap.", "Where Cr has a partly filled d or f shell, its levels are less sure, since r²SCAN misplaces such a shell. Much of the conduction-band bottom lies on Ce, whose 4f levels r²SCAN misplaces, so the defect's levels are less sure than usual. At a charge of +6 the correction for the cell's size is 3.4 eV. It takes the charge as a point, and hasn't been tested here at so high a charge, so what rests on that state is less sure than usual.", "These further numbers aren't settled. With a calculated band mass of 3.3 free-electron masses, a hydrogen-like model would bind the electron at a charge of +1 by roughly 0.23 eV, though it doesn't hold for so tight an orbit.", "Whether a charge more negative than +1 is stable isn't known, since that turns on an energy that this method can't give.", "These numbers aren't settled, and are only for information. With the Fermi level at the valence-band top, the formation energy came out at −0.47 eV or less at a charge of +1 and 3.10 eV or less at 0. A bound isn't a run's energy, but that of the next charge with a weakly bound carrier added.", "The size correction reaches 3.4 eV in the first supercell, so the energy at a charge of +6, +5 and +4 is less sure. The level (+6/+5) lies inside r²SCAN's own valence band, and would leave the gap if it moved with that edge to HSE06's. The charge +5 is stable by only 0.10 eV, which is within this method's error, so it may not be stable at all. HSE06 often makes so wide a gap too narrow, by a few tenths of an eV or, in the widest, by over 2 eV, so levels may lie further from one edge or both than is given, and one just inside the true gap may be missed. The edges' error also passes into the formation energies of charged states, and of those with a shallow or localised carrier.", "The formation energies count from the elements at 0 K, and not from a real growth, since a compound that limits that is held out so that predictions can be checked on it. So they don't tell how readily the defect forms, and may be below zero."], "on HSE06": ["Our DFT code then relaxed the perfect cell and five of the defect's structures in HSE06, on the same lattice. The perfect cell's atoms hardly moved. The valence-band top is the perfect cell's highest level, moved by HSE06's step from its k-point to the true top, and the gap of 3.6 eV is HSE06's by our DFT code.", "At each structure's end our DFT code searched for a lower electronic state, with the net spin free. The atoms were held in that search, so it can miss a state that is lower only once they have moved. For the states that count it found none more than 0.03 eV lower.", "With r²SCAN, VASP also relaxed the states that are stable or nearly so in a larger supercell, of 117 atoms whose images lie 12.8 Å apart, and corrected them likewise. That changed their energies by +0.01 eV at +6, +0.11 eV at +5, +0.08 eV at +4, +0.06 eV at +3 and +0.04 eV at +2. HSE06 wasn't run in that cell, and its energies at those charges are given the same changes. A still larger cell might move a level by up to as much again, either way. Any other charge takes the change of the nearest one that was repeated.", "As the Fermi level rises through the gap, the defect's charge seems to go from +6 to +5, then +4, then +3, then +2, then +1, then 0. (+6/+5) lies 0.23 eV above the valence-band top and 3.40 eV below the conduction-band bottom. (+5/+4) lies 0.46 eV above the valence-band top and 3.17 eV below the conduction-band bottom. (+4/+3) lies 1.48 eV above the valence-band top and 2.15 eV below the conduction-band bottom. (+3/+2) lies 3.01 eV above the valence-band top and 0.62 eV below the conduction-band bottom. (+2/+1) isn't settled: at a charge of +1, its electron might trap itself in so polar a crystal, and no distortion that would trap it was calculated. (+1/0) isn't settled: at a charge of +1, its electron might trap itself in so polar a crystal, and no distortion that would trap it was calculated. It isn't known whether the defect can turn negative.", "Counting from the valence-band top, the study from r²SCAN's energies, in the same gap, has (+6/+5) at 0.42 eV; (+5/+4) at 0.61 eV; (+4/+3) at 1.53 eV; (+3/+2) at 2.37 eV; (+2/+1) not settled; (+1/0) not settled. Not all of that study's levels are settled.", "At a charge of +4, with two unpaired electrons and 86% of the atoms' spin on one Cr, it has 6 O at 1.81 to 2.12 Å, and 2 O atoms have moved 0.7 Å towards it. At a charge of +5, with one unpaired electron and 83% of the atoms' spin on one Cr, it has 4 O at 1.70 to 1.77 Å, and 2 O atoms have moved 0.8 Å towards it. At a charge of +3, with three unpaired electrons and 86% of the atoms' spin on one Cr, it has 6 O at 1.98 to 2.01 Å. At a charge of +6, it has 4 O at 1.65 Å, and 4 O atoms have moved 0.7 Å towards it. At a charge of +2, it has 8 O at 2.20 Å.", "The defect's own relaxation in HSE06 gained 0.27 eV at +6, 0.14 eV at +5, 0.11 eV at +4, 0.08 eV at +3 and 0.03 eV at +2.", "At a charge of +4 the defect can capture an electron from the conduction-band bottom, which frees 2.15 eV. The atoms then move, by 2.8 amu^½ Å in mass-weighted distance, and give 1.00 eV to phonons, so the emission peaks at 1.14 eV. Of that relaxation, 0.14 eV is the correction for the cell's size, mostly for the ions' polarisation beyond it. The motion and its forces are only those within the cell. By the forces that set off that motion, the phonons' mean energy is 61 meV, and so the Huang–Rhys factor is 16. That makes the band 0.58 eV wide at half its height in the cold, and 0.64 eV at 300 K. The two states' parabolas cross 0.33 eV up, which is the classical barrier to capture without light. Any error in HSE06's gap passes into these energies. Stiff modes rule the phonons' mean energy, so the Huang–Rhys factor is a lower bound. This isn't the light of a transition within Cr's own d or f shells, which wasn't calculated. This hybrid's light, as it's calculated here, wasn't checked against measurement.", "Where Cr has a partly filled d or f shell, its levels are less sure, since its starting structures and spins come from semilocal functionals, and a hybrid too can misplace such a shell. Much of the conduction-band bottom lies on Ce, whose 4f levels r²SCAN misplaces, so the defect's levels are less sure than usual. That near the valence-band top, and at so high a charge, (+6/+5) may not lie in the gap at all, given the error of the correction for the cell's size. At a charge of +6 the correction for the cell's size is 1.9 eV. It takes the charge as a point, and hasn't been tested here at so high a charge, so what rests on that state is less sure than usual.", "The charge +5 is stable by only 0.12 eV, which is within this method's error, so it may not be stable at all. HSE06 often makes so wide a gap too narrow, by a few tenths of an eV or, in the widest, by over 2 eV, so levels may lie further from one edge or both than is given, and one just inside the true gap may be missed."], "on DD-RSH-CAM": ["Our DFT code then relaxed the perfect cell and five of the defect's structures in DD-RSH-CAM, on the same lattice. The perfect cell's atoms hardly moved. The valence-band top is the perfect cell's highest level, moved by DD-RSH-CAM's step from its k-point to the true top, and the gap of 5.1 eV is DD-RSH-CAM's by our DFT code. DD-RSH-CAM's share of exact exchange falls from 100% at short range to 15% at long range, which is the inverse of the crystal's electronic permittivity, and is half way between at 0.3 Å. Where a band edge is made of f levels, DD-RSH-CAM's gap can be far too wide. In our tests of CeO₂ and ThO₂, whose f shells are empty, it is 5.0 and 7.3 eV, where HSE06 gives 3.6 and 6.1.", "At each structure's end our DFT code searched for a lower electronic state, with the net spin free. The atoms were held in that search, so it can miss a state that is lower only once they have moved. For the states that count it found none more than 0.03 eV lower.", "With r²SCAN, VASP also relaxed the states that are stable or nearly so in a larger supercell, of 117 atoms whose images lie 12.8 Å apart, and corrected them likewise. That changed their energies by +0.01 eV at +6, +0.11 eV at +5, +0.08 eV at +4, +0.06 eV at +3 and +0.04 eV at +2. DD-RSH-CAM wasn't run in that cell, and its energies at those charges are given the same changes. A still larger cell might move a level by up to as much again, either way. Any other charge takes the change of the nearest one that was repeated.", "As the Fermi level rises through the gap, the defect's charge seems to go from +5 to +4, then +3, then +2, then +1, then 0. (+5/+4) lies 0.22 eV above the valence-band top and 4.91 eV below the conduction-band bottom. (+4/+3) lies 1.30 eV above the valence-band top and 3.83 eV below the conduction-band bottom. (+3/+2) lies 4.17 eV above the valence-band top and 0.96 eV below the conduction-band bottom. (+2/+1) isn't settled: at a charge of +1, its electron might trap itself in so polar a crystal, and no distortion that would trap it was calculated. (+1/0) isn't settled: at a charge of +1, its electron might trap itself in so polar a crystal, and no distortion that would trap it was calculated. It isn't known whether the defect can turn negative.", "Counting from the valence-band top, the study from r²SCAN's energies, in HSE06's gap of 3.6 eV, has (+6/+5) at 0.42 eV; (+5/+4) at 0.61 eV; (+4/+3) at 1.53 eV; (+3/+2) at 2.37 eV; (+2/+1) not settled; (+1/0) not settled. That puts (+6/+5) 3.21 eV, (+5/+4) 3.02 eV, (+4/+3) 2.09 eV and (+3/+2) 1.26 eV below HSE06's conduction-band bottom. Not all of that study's levels are settled.", "At a charge of +4, with two unpaired electrons and 90% of the atoms' spin on one Cr, it has 6 O at 1.80 to 2.13 Å, and 2 O atoms have moved 0.8 Å towards it. At a charge of +5, with one unpaired electron and 81% of the atoms' spin on one Cr, it has 4 O at 1.69 to 1.76 Å, and 2 O atoms have moved 0.8 Å towards it. At a charge of +3, with three unpaired electrons and 89% of the atoms' spin on one Cr, it has 6 O at 1.97 to 2.01 Å. At a charge of +2, it has 8 O at 2.21 Å.", "The defect's own relaxation in DD-RSH-CAM gained 0.50 eV at +6, 0.31 eV at +5, 0.27 eV at +4, 0.25 eV at +3 and 0.07 eV at +2.", "At a charge of +4 the defect can capture an electron from the conduction-band bottom, which frees 3.83 eV. The atoms then move, by 2.9 amu^½ Å in mass-weighted distance, and give 1.30 eV to phonons, so the emission peaks at 2.53 eV. Of that relaxation, 0.22 eV is the correction for the cell's size, mostly for the ions' polarisation beyond it. The motion and its forces are only those within the cell. By the forces that set off that motion, the phonons' mean energy is 70 meV, and so the Huang–Rhys factor is 19. That makes the band 0.71 eV wide at half its height in the cold, and 0.76 eV at 300 K. The two states' parabolas cross 1.2 eV up, which is the classical barrier to capture without light. Any error in DD-RSH-CAM's gap passes into these energies. Stiff modes rule the phonons' mean energy, so the Huang–Rhys factor is a lower bound. This isn't the light of a transition within Cr's own d or f shells, which wasn't calculated. This hybrid's light, as it's calculated here, wasn't checked against measurement.", "Where Cr has a partly filled d or f shell, its levels are less sure, since its starting structures and spins come from semilocal functionals, and a hybrid too can misplace such a shell. Much of the conduction-band bottom lies on Ce, whose 4f levels r²SCAN misplaces, so the defect's levels are less sure than usual. That near the valence-band top, and at so high a charge, (+5/+4) may not lie in the gap at all, given the error of the correction for the cell's size. At a charge of +5 the correction for the cell's size is 1.4 eV. It takes the charge as a point, and hasn't been tested here at so high a charge, so what rests on that state is less sure than usual."]}, "run_times": ["HSE06 single point, with a search for lower states, in our DFT code, 2 runs (60 to 61 atoms): 368 to 1,464 s each on 8 vCPUs (AMD EPYC, Intel Xeon).", "HSE06 relaxation, with a search for lower states, in our DFT code, 6 runs (60 to 61 atoms): 157 to 3,169 s each on 8 vCPUs (AMD EPYC, Intel Xeon).", "HSE06 band edges of the host in our DFT code (3 atoms): 9 s on 16 vCPUs (AMD EPYC).", "DD-RSH-CAM single point, with a search for lower states, in our DFT code, 2 runs (60 to 61 atoms): 804 to 1,507 s each on 8 vCPUs (AMD EPYC, Intel Xeon).", "DD-RSH-CAM relaxation, with a search for lower states, in our DFT code, 7 runs (60 to 61 atoms): 226 to 10,222 s each on 8 vCPUs (AMD EPYC, Intel Xeon).", "DD-RSH-CAM band edges of the host in our DFT code (3 atoms): 10 s on 16 vCPUs (AMD EPYC).", "HSE06 single point of a reference in our DFT code (2 atoms): 29 s on 8 vCPUs (AMD EPYC).", "r²SCAN single point, with a search for lower states, in our DFT code, 6 runs (60 to 61 atoms): 41 to 352 s each on 8 vCPUs (AMD EPYC, Intel Xeon).", "r²SCAN single point of a reference in our DFT code (2 atoms): 8 s on 8 vCPUs (AMD EPYC).", "G₀W₀ of the host in our DFT code (3 atoms): 9 s on 16 vCPUs (AMD EPYC).", "G₀W₀ of a doped supercell in our DFT code (61 atoms): 45 s on 16 vCPUs (AMD EPYC)."]}